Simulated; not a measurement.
{"formula": "Cr2GaC", "space_group": "P6_3/mmc", "property": "cell", "units": {"volume": "Å³ per atom", "a": "Å", "c": "Å"}, "notes": ["A calculated cell leaves out zero-point and thermal expansion, unless its method names them.", "The starting structure is a calculated one from the Materials Project, with 8 atoms in the primitive cell.", "Each ground state has the lowest of a few collinear magnetic orders, which needn't be the real crystal's.", "A method without structure_from relaxed the crystal itself. Its time sums all of its runs on this crystal, with any search of magnetic orders. A method with structure_from starts from that ground state, whose runs its time leaves out, and so does one with relaxed_again_from, which then relaxes the crystal by its own method. Runs on elements and free atoms, which many crystals share, are mostly left out too. Machines differ, so like runs' times can differ severalfold. K-points are counted before symmetry."], "calculated": {"the local density approximation": [{"method": "LDA", "program": "our DFT code", "values": {"volume": 10.46, "a": 2.807, "c": 12.259}, "magnetic_order": "none", "vCPU_hours": 0.43, "longest_run": "Our DFT code, LDA single point (16 atoms, 294 k-points, spin-polarised, light settings): 26 s on 4 vCPUs (AMD EPYC)"}], "GGAs": [{"method": "AM05", "program": "VASP 6.6.1", "values": {"volume": 10.7, "a": 2.825, "c": 12.382}, "magnetic_order": "none"}, {"method": "BLYP", "program": "our DFT code", "values": {"volume": 11.8, "a": 2.942, "c": 12.595}, "magnetic_order": "antiferromagnetic", "vCPU_hours": 0.67, "longest_run": "Our DFT code, BLYP relaxation (8 atoms, 432 k-points, spin-polarised, 9 steps): 38 s on 4 vCPUs (Intel Xeon)"}, {"method": "PBE", "program": "our DFT code", "values": {"volume": 11.22, "a": 2.877, "c": 12.523}, "magnetic_order": "antiferromagnetic", "vCPU_hours": 0.95, "longest_run": "Our DFT code, PBE single point (8 atoms, 432 k-points, spin-polarised, light settings): 35 s on 16 vCPUs (Intel Xeon)"}, {"method": "PBEsol", "program": "our DFT code", "values": {"volume": 10.76, "a": 2.833, "c": 12.381}, "magnetic_order": "antiferromagnetic, undecided", "vCPU_hours": 1.0, "longest_run": "Our DFT code, PBEsol relaxation (16 atoms, 180 k-points, spin-polarised, 9 steps): 37 s on 16 vCPUs (AMD EPYC)"}, {"method": "revPBE", "program": "our DFT code", "values": {"volume": 11.45, "a": 2.896, "c": 12.615}, "magnetic_order": "antiferromagnetic", "vCPU_hours": 1.4, "longest_run": "Our DFT code, revPBE single point (8 atoms, 432 k-points, spin-polarised, light settings): 3.2 min on 4 vCPUs (Intel Xeon)"}, {"method": "RPBE", "program": "our DFT code", "values": {"volume": 11.54, "a": 2.902, "c": 12.653}, "magnetic_order": "antiferromagnetic", "vCPU_hours": 0.89, "longest_run": "Our DFT code, RPBE single point (16 atoms, 468 k-points, spin-polarised): 38 s on 16 vCPUs (Intel Xeon)"}], "GGAs with dispersion forces": [{"method": "BEEF-vdW", "program": "VASP 6.6.1", "values": {"volume": 11.36, "a": 2.886, "c": 12.595}, "magnetic_order": "antiferromagnetic"}, {"method": "optB86b-vdW", "program": "VASP 6.6.1", "values": {"volume": 11.01, "a": 2.862, "c": 12.424}, "magnetic_order": "antiferromagnetic, undecided"}, {"method": "optB88-vdW", "program": "VASP 6.6.1", "values": {"volume": 11.23, "a": 2.885, "c": 12.461}, "magnetic_order": "antiferromagnetic"}, {"method": "PBE+D3", "program": "our DFT code", "values": {"volume": 10.87, "a": 2.843, "c": 12.415}, "magnetic_order": "antiferromagnetic", "vCPU_hours": 1.0, "longest_run": "Our DFT code, PBE+D3 relaxation (16 atoms, 224 k-points, spin-polarised, 6 steps): 52 s on 16 vCPUs (AMD EPYC)"}, {"method": "rev-vdW-DF2", "program": "VASP 6.6.1", "values": {"volume": 11.04, "a": 2.864, "c": 12.425}, "magnetic_order": "antiferromagnetic, undecided"}, {"method": "revPBE+D3", "program": "our DFT code", "values": {"volume": 10.74, "a": 2.829, "c": 12.395}, "magnetic_order": "antiferromagnetic", "vCPU_hours": 0.8, "longest_run": "Our DFT code, revPBE+D3 single point (16 atoms, 294 k-points, spin-polarised, light settings): 39 s on 4 vCPUs (AMD EPYC)"}, {"method": "rVV10", "program": "VASP 6.6.1", "values": {"volume": 11.4, "a": 2.896, "c": 12.56}, "magnetic_order": "antiferromagnetic"}, {"method": "vdW-DF-cx", "program": "VASP 6.6.1", "values": {"volume": 10.87, "a": 2.847, "c": 12.389}, "magnetic_order": "antiferromagnetic, undecided"}, {"method": "vdW-DF2", "program": "VASP 6.6.1", "values": {"volume": 12.12, "a": 2.968, "c": 12.711}, "magnetic_order": "antiferromagnetic"}, {"method": "vdW-DF3-opt2", "program": "VASP 6.6.1", "values": {"volume": 10.99, "a": 2.86, "c": 12.41}, "magnetic_order": "antiferromagnetic, undecided"}], "meta-GGAs": [{"method": "LAK", "program": "VASP 6.6.1", "values": {"volume": 12.41, "a": 2.997, "c": 12.769}, "magnetic_order": "antiferromagnetic"}, {"method": "MS2", "program": "VASP 6.6.1", "notes": ["In our tests on magnetic metals, MS2's runs in VASP on one structure settled in states up to 0.17 eV per atom apart."], "values": {"volume": 11.74, "a": 2.951, "c": 12.455}, "magnetic_order": "antiferromagnetic"}, {"method": "OFR2", "program": "VASP 6.6.1", "values": {"volume": 10.84, "a": 2.847, "c": 12.352}, "magnetic_order": "antiferromagnetic"}, {"method": "revTPSS", "program": "VASP 6.6.1", "values": {"volume": 10.91, "a": 2.843, "c": 12.47}, "magnetic_order": "antiferromagnetic"}, {"method": "r²SCAN", "program": "our DFT code", "values": {"volume": 11.86, "a": 2.963, "c": 12.474}, "magnetic_order": "antiferromagnetic", "vCPU_hours": 1.6, "longest_run": "Our DFT code, r²SCAN relaxation, with its SCF unconverged (8 atoms, 507 k-points, spin-polarised): 2.5 min on 4 vCPUs (Intel Xeon 6975P-C)"}, {"method": "r²SCAN", "program": "VASP 6.6.1", "values": {"volume": 11.86, "a": 2.963, "c": 12.475}, "magnetic_order": "antiferromagnetic"}, {"method": "r²SCAN+D3", "program": "our DFT code", "values": {"volume": 11.68, "a": 2.949, "c": 12.409}, "magnetic_order": "antiferromagnetic", "vCPU_hours": 1.8, "longest_run": "Our DFT code, r²SCAN+D3 single point (8 atoms, 432 k-points, spin-polarised, light settings): 2.9 min on 4 vCPUs (Intel Xeon)"}, {"method": "r²SCAN+D4", "program": "our DFT code", "values": {"volume": 11.73, "a": 2.953, "c": 12.424}, "magnetic_order": "antiferromagnetic", "vCPU_hours": 1.9, "longest_run": "Our DFT code, r²SCAN+D4 single point (8 atoms, 432 k-points, spin-polarised, light settings): 3.2 min on 4 vCPUs (Intel Xeon)"}, {"method": "r²SCAN+rVV10", "program": "our DFT code", "values": {"volume": 11.74, "a": 2.954, "c": 12.431}, "magnetic_order": "antiferromagnetic", "vCPU_hours": 2.2, "longest_run": "Our DFT code, r²SCAN+rVV10 single point (8 atoms, 432 k-points, spin-polarised, light settings): 3.2 min on 4 vCPUs (Intel Xeon)"}, {"method": "SCAN", "program": "VASP 6.6.1", "values": {"volume": 11.74, "a": 2.954, "c": 12.427}, "magnetic_order": "antiferromagnetic"}, {"method": "r²SCAN, at 300 K with vibrations", "program": "Our DFT code; the learned potential PET-OMat", "structure_from": "r²SCAN", "calculation": "quasi-harmonic phonons", "magnetic_order_of_its_ground_state": "antiferromagnetic", "notes": ["Learned potentials only chose its wavevectors and screened its stability."], "values": {"volume": 12.01}, "details": {"volume": "and 11.86 without them"}, "vCPU_hours": 2.5, "H100_GPU_hours": 0.00087, "longest_run": "Our DFT code, r²SCAN single point (16 atoms, 160 k-points, spin-polarised): 4.0 min on 4 vCPUs (Intel Xeon Platinum 8175M)"}], "hybrid functionals": [{"method": "B3LYP", "program": "our DFT code", "values": {"volume": 12.52, "a": 3.013, "c": 12.734}, "magnetic_order": "antiferromagnetic", "vCPU_hours": 17, "longest_run": "Our DFT code, B3LYP relaxation (8 atoms, 162 k-points, spin-polarised, 9 steps): 14 min on 16 vCPUs (AMD EPYC)"}, {"method": "HSE06", "program": "our DFT code", "values": {"volume": 12.48, "a": 2.991, "c": 12.89}, "magnetic_order": "antiferromagnetic", "vCPU_hours": 11, "longest_run": "Our DFT code, HSE06 relaxation (8 atoms, 162 k-points, spin-polarised, 6 steps): 11 min on 16 vCPUs (AMD EPYC)"}, {"method": "HSE06+D3", "program": "our DFT code", "values": {"volume": 11.69, "a": 2.935, "c": 12.536}, "magnetic_order": "antiferromagnetic", "vCPU_hours": 11, "longest_run": "Our DFT code, HSE06+D3 relaxation (8 atoms, 162 k-points, spin-polarised, 6 steps): 13 min on 16 vCPUs (Intel Xeon)"}, {"method": "HSEsol", "program": "our DFT code", "values": {"volume": 11.78, "a": 2.945, "c": 12.547}, "magnetic_order": "antiferromagnetic", "vCPU_hours": 9.6, "longest_run": "Our DFT code, HSEsol relaxation (8 atoms, 162 k-points, spin-polarised, 4 steps): 8.9 min on 16 vCPUs (AMD EPYC)"}, {"method": "PBE0", "program": "our DFT code", "values": {"volume": 12.12, "a": 2.968, "c": 12.711}, "magnetic_order": "antiferromagnetic", "vCPU_hours": 16, "longest_run": "Our DFT code, PBE0 relaxation (8 atoms, 162 k-points, spin-polarised, 5 steps): 30 min on 16 vCPUs (Intel Xeon)"}, {"method": "r²SCAN0", "program": "our DFT code", "values": {"volume": 12.57, "a": 2.986, "c": 13.023}, "magnetic_order": "antiferromagnetic", "vCPU_hours": 11, "longest_run": "Our DFT code, r²SCAN0 relaxation (8 atoms, 162 k-points, spin-polarised, 6 steps): 9.1 min on 16 vCPUs (Intel Xeon)"}, {"method": "r²SCANh", "program": "our DFT code", "values": {"volume": 12.07, "a": 2.971, "c": 12.63}, "magnetic_order": "antiferromagnetic", "vCPU_hours": 8.0, "longest_run": "Our DFT code, r²SCANh relaxation (8 atoms, 162 k-points, spin-polarised, 8 steps): 5.9 min on 16 vCPUs (AMD EPYC)"}]}, "without_a_value": [{"methods": ["PBE+U in our DFT code"], "why": "Our set-up doesn't run it: PBE+U's Hubbard U and elements' energies were fitted to oxides, and don't hold in an alloy."}, {"methods": ["AFQMC on the volume, on r²SCAN in our DFT code"], "why": "Our set-up doesn't run it: As it's set up here, AFQMC walks closed shells at one k-point, so it takes only an insulator without moments, and this crystal isn't one."}]}